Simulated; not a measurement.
{"formula": "CaNi4Ir", "space_group": "Cmmm", "property": "magnetic moments under pressure", "method": {"name": "r²SCAN, from cells of slightly less and more volume with the shape and atoms relaxed, at 0 K", "program": "dft", "known_error": "In our tests of r²SCAN on three strongly magnetic metals, the net moment's fall with pressure was within 12% of the measured one in two of them, but three times too small in YFe₂, and in 29 crystals whose d ln m/d ln V was 1 or more, another meta-GGA found no magnetic order in half, and typically differed by a factor of two in the rest."}, "notes": ["The values leave out spin–orbit coupling.", "The remaining notes are on the crystal's structure and ground state.", "r²SCAN can give a metal moments that are too large, or that the real one lacks, and can choose the wrong order."], "values": {"log_moment_slope_with_log_volume": 3.62, "hydrostatic_bulk_modulus_GPa": 141}, "structure": {"cell": {"a": 4.909, "b": 8.745, "c": 3.953}, "sites": [["Ca", "2a", 0, 0, 0], ["Ni", "4f", 0.25, 0.25, 0.5], ["Ni", "4i", 0, 0.3291, 0], ["Ir", "2c", 0.5, 0, 0.5]], "relaxed_in": "r²SCAN", "starting_structure": "a calculated one, made by putting other elements into a structure from the Materials Project or the Crystallography Open Database and relaxing it with the learned potential PET-OMat"}, "ground_state": {"method": "r²SCAN", "program": "dft", "energy_above_hull_meV_per_atom": 76, "magnetic_order": "ferromagnetic"}, "notes_on_the_results": {"notes": ["With 2% less and more volume (steps of 0.02 in ln V), and the shape and atoms relaxed, in the same magnetic order, the pressure changes by +2.96 and −2.67 GPa, which is a bulk modulus of 141 GPa. Each 1% of volume changes a by 0.50%, b by 0.21% and c by 0.29%.", "The integral of the spin density's size, which is 0.51 μB per atom, changes by −7.62% when squeezed and by +6.86% when stretched, so d ln m/d ln V is 3.62. The net moment changes by −0.182 and +0.162 μB per formula unit."]}, "run_times": {"this_property": ["r²SCAN relaxation in a fixed cell, 6 runs (6 atoms, 1,100 k-points, spin-polarised): from 16 s (1 step) to 30 s (3 steps) on 16 vCPUs (Intel Xeon), summing to 2.2 min."]}}